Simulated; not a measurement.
{"formula": "Tc", "space_group": "P6_3/mmc", "property": "a first look at the mean thermal expansion and, from orthorhombic up, each axis's", "method": {"name": "quasi-harmonic phonons in a learned potential, starting from the crystal as relaxed in r²SCAN", "program": "the learned potential PET-OMat", "settings": {"potential": "PET-OMat"}, "run_in": "PET-OMat", "by_quantity": ["bulk modulus: PET-OMat, Reuss's bound at 300 K, on a structure that the potential relaxed and DFT didn't", "Grüneisen parameter: PET-OMat, quasi-harmonic to first order, on a structure that the potential relaxed and DFT didn't, at 300 K", "heat capacity: PET-OMat, quasi-harmonic to first order, at constant pressure, on a structure that the potential relaxed and DFT didn't, at 300 K", "linear thermal expansion: PET-OMat, quasi-harmonic to first order, on a structure that the potential relaxed and DFT didn't, at 300 K; a mean over directions", "mean linear thermal expansion: PET-OMat, quasi-harmonic to first order, on a structure that the potential relaxed and DFT didn't; a mean over directions"], "in_general": "The potential, not DFT, relaxes the crystal, whose phonons are calculated with it pulled and pushed. Grüneisen's relation gives the expansion, at the volume of 0 K. A potential's phonons can change erratically with strain. Which axis expands most is often wrong. The potential gives the forces and stresses. Our own scripts relax the crystal and take its compliance and force constants by finite differences, phonopy interpolates those, and the scripts sum over the modes.", "caveats": ["This first-order formula was chosen here over the full quasi-harmonic one because it matched measured expansions better, and this crystal may have been among those compared."]}, "structure": {"cell": {"a": 2.736, "c": 4.38}, "sites": [["Tc", "2c", "1/3", "2/3", 0.25]], "relaxed_in": "r²SCAN", "starting_structure": "a measured one from the Crystallography Open Database"}, "values": {"mean_linear_thermal_expansion_at_300_K_by_a_learned_potential_in_10⁻⁶/K": 9.3, "mean_linear_thermal_expansion_from_300_to_1000_K_by_a_learned_potential_in_10⁻⁶/K": 9.6, "mean_Grüneisen_parameter_at_300_K_by_a_learned_potential": 2.83, "thermal_pressure_coefficient_at_300_K_by_a_learned_potential_in_MPa/K": 7.73, "Reuss_bulk_modulus_at_300_K_by_a_learned_potential_in_GPa": "269.6 (and 281.1 at 0 K without vibrations)", "heat_capacity_at_constant_pressure_at_300_K_by_a_learned_potential_in_J/(K·mol_of_atoms)": 24.3, "thermal_expansion_along_a_at_300_K_by_a_learned_potential_in_10⁻⁶/K": 6.4, "thermal_expansion_along_b_at_300_K_by_a_learned_potential_in_10⁻⁶/K": 6.4, "thermal_expansion_along_c_at_300_K_by_a_learned_potential_in_10⁻⁶/K": 15.2}, "notes_on_the_results": {"notes": ["Thermal expansion, quasi-harmonic to first order, in the learned potential PET-OMat, which learned PBE. The potential itself relaxed the crystal, to 14.39 Å³ per atom, and every value here is for that structure, which DFT didn't relax. The phonons are on a dense mesh, with the crystal pulled and pushed a little. The axes are those of its cell in P6_3/mmc, with a = 2.75 and c = 4.40 Å. The values along them are very unsure: the length of our pulls alone can part two equivalent directions by 10 × 10⁻⁶/K, as it did when hcp Zr was treated as orthorhombic. It leaves out electrons, spins, defects, melting and other changes of phase, and any anharmonicity beyond the modes' shift with strain.", "At 300 K the mean linear coefficient is 9.3 × 10⁻⁶/K: 6.4 across c and 15.2 along c. The mean coefficient is 6.5 at 100 K, 8.8 at 200 K, 9.5 at 400 K, 9.6 at 500 K, 9.7 at 700 K and 9.7 at 1000 K, and averages 9.6 from 300 to 1000 K. The modes and the stiffness are kept as at 0 K, so a real crystal's coefficient usually rises further when hot.", "At 300 K the coefficient is the mean Grüneisen parameter, 2.83, times the heat capacity, 2.74 J/(K cm³), over three times the bulk modulus, 277.0 GPa by Reuss's bound, all at the volume that zero-point motion gives at 0 K. The first two multiply to the thermal pressure coefficient, by which the pressure rises at fixed volume: 7.73 MPa/K.", "The lowest third of the modes, at 110 cm⁻¹ on average, have a Grüneisen parameter of 2.49, and add 2.8 × 10⁻⁶/K to the mean coefficient. For the middle third (149 cm⁻¹) those are 3.09 and 3.4, and for the highest (200 cm⁻¹) 2.91 and 3.1.", "If the cell were held, the thermal pressure would grow by 6.94 across c and 9.40 along c, in MPa/K. The compliances that turn that into strain, at the volume of 0 K, are S₁₁ + S₁₂ = 2.09, S₁₃ = −0.87 and S₃₃ = 2.89 per TPa.", "Zero-point motion changes the static crystal's volume by +0.33%, and warming to 300 K by a further +0.60%. That takes the bulk modulus from the static crystal's 281.1 GPa to 269.6. The heat capacity at 300 K is 23.8 J/(K·mol of atoms) at constant volume, and 24.3 at constant pressure."], "on_the_method": {"caveats": ["The phonons are on a dense mesh, with the crystal pulled and pushed a little. The axes are those of its cell in P6_3/mmc, with a = 2.75 and c = 4.40 Å. The values along them are very unsure: the length of our pulls alone can part two equivalent directions by 10 × 10⁻⁶/K, as it did when hcp Zr was treated as orthorhombic. It leaves out electrons, spins, defects, melting and other changes of phase, and any anharmonicity beyond the modes' shift with strain."]}}, "run_times": {"this_calculation": ["The learned potential PET-OMat, relaxation (2 atoms): 6 s on 4 vCPUs (AMD EPYC).", "The learned potential PET-OMat, relaxation, and quasi-harmonic phonons in supercells (2-atom unit cell): 24 s on 4 vCPUs (AMD EPYC).", "Together these used 2.0 vCPU-minutes."]}}